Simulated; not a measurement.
{"formula": "YScAl", "space_group": "Cmcm", "property": "optical response and colour of a metal", "method": {"name": "r²SCAN", "program": "dft", "known_error": "In our tests on 21 metals, its reflectance near 633 nm missed the measured one by 4 percentage points in the median, but by 19 to 28 in copper, TiN and AuAl₂, and in an earlier test by 38 in VN."}, "notes": ["The spectrum is that of independent particles, without local fields or spin–orbit coupling. The free electrons' damping isn't calculated, but taken as 0.1 eV. The transitions between bands are smeared by 0.1 eV, and their lifetimes, which would smooth peaks and dips, are left out.", "A reflectance is a flat surface's at normal incidence, and the colour is that of its mirror reflection in daylight. They and ε are means over polarisations. The film is free-standing and has that mean ε, and the sunlight is AM1.5G. The sphere is far smaller than the wavelength, and a value for a range is a mean over photon energy.", "The lowest plasmon is taken as the first energy at which ε₁ rises through zero with an ε₂ under 2, or under 5 if that zero is sharp. The strongest peak of energy loss can lie far higher. Over 8 eV ε₁ often grazes zero, so the plasmon can be many eV wide, and another zero could have counted. Its energy hasn't been tested against measurement."], "structure": {"cell": {"a": 3.611, "b": 15.697, "c": 5.09}, "sites": [["Y", "4c", 0, 0.0774, 0.25], ["Sc", "4c", 0, 0.7665, 0.25], ["Al", "4c", 0, 0.41, 0.25]], "relaxed_in": "r²SCAN", "starting_structure": "a calculated one from the Alexandria database"}, "values": {"unscreened_plasma_energy_of_free_electrons_eV": 3.23, "least_unscreened_plasma_energy_over_polarisations_eV": 2.21, "polarisation_of_plasmon_and_onset": "along c", "lowest_plasmon_eV": 13.08, "interband_onset_eV": null, "reflectance_percent": {"450 nm": 54, "550 nm": 54, "633 nm": 54, "650 nm": 54}, "permittivity_at_633_nm": {"ε1": 2.0, "ε2": 22}, "interband_ε2": {"0.5 eV": 26, "0.75 eV": 32, "1 eV": 17, "1.25 eV": 22, "1.5 eV": 26, "2 eV": 21, "3 eV": 12, "5 eV": 5.0}, "colour_CIELAB": {"L*": 78, "a*": 0, "b*": 0, "C*": 0}, "sunlight_absorbed_by_an_opaque_piece_percent": 46, "daylight_through_a_10_nm_film_percent": 22, "width_of_hyperbolic_range_eV": 0.0, "absorption_of_a_small_sphere_in_water_um2_per_um3": {"400 to 700 nm": 16, "700 to 1350 nm": 5.1}, "mean_interband_ε2_from_800_to_2500_nm": 25}, "ground_state": {"method": "r²SCAN", "program": "dft", "energy_above_hull_meV_per_atom": 37, "magnetic_order": "none"}, "notes_on_the_results": {"notes": ["The free electrons' plasma energy is 3.23 eV (3.4 along a, 2.2 along b and 3.8 along c). The plasmon is given for light polarised along c, where the crystal conducts best. That polarisation's ε₁ first rises through zero at 1.01 eV, but with an ε₂ of 15 that is too damped to count as a plasmon. The lowest zero that is sharp, or has little loss, is the plasmon at 13.08 eV.", "Up to 8 eV, the mean ε₂ of the transitions between bands has local peaks of 34 at 0.7 eV and 26 at 1.5 eV. For light polarised along c, the ε₂ of the transitions between bands is already over 1 at 0.3 eV, the lowest energy that is looked at, so no onset is given. A clear window, in which it stays under 1 just above the plasmon, is looked for only where the plasmon lies under 5 eV.", "At 633 nm, by axis, ε is 0.58 + 20i along a, −0.44 + 23i along b and 5.7 + 21i along c. Depending on the polarisation, it reflects 53% along a, 56% along b and 51% along c, a contrast of 5 points.", "The absorption of a small sphere of it in water has no strong, clear peak between 0.5 and 5 eV, but rises to 101 μm² per μm³ by 5 eV. The sphere's plasmon needs ε₁ near −3.5 and a small ε₂.", "From 0.36 eV to 1.00 eV, ε₁ is negative for one polarisation and positive for another, and that is the widest of several such stretches. But to count as hyperbolic it has to be larger in size than ε₂ in both, and no such range is 0.05 eV wide. Within that stretch it comes nearest at 0.53 eV, where ε is 1.8 + 31i along a, 23 + 31i along b and −31 + 40i along c."]}, "run_times": {"this_property": ["r²SCAN single point with independent-particle optics (6 atoms, 450 k-points, 225-point k-mesh for the optics, 87 bands, k·p interpolation between the k-points): 51 s on 4 vCPUs (AMD EPYC)."]}}